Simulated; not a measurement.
{"formula": "ScAl3N4", "space_group": "Cm", "property": "phonon spectrum", "method": {"name": "harmonic phonons by finite displacements in r²SCAN", "program": "The DFT code for the forces and phonopy 4.13 for the interpolation, with our own scripts for the force constants and sums", "known_error": "In our tests of r²SCAN on insulators without moments, the highest optical frequency at Γ, without any longitudinal shift, was typically 1.3% from the measured one (91 crystals) and the entropy at 298 K 1.2% (62), with nine in ten within about 6 and 4%, but one soft polar mode was 30% too low."}, "notes": ["The force constants are from frozen waves at 12 distinct wavevectors, on a superlattice that is at least 11 Å across.", "The LO–TO splitting is from Born charges and ε∞ found by perturbation theory with r²SCAN.", "The optical frequencies at Γ are without the shift of the longitudinal modes.", "The sums over the modes are given whether or not the crystal survives to each temperature, and leave out anharmonicity and thermal expansion.", "An instability between the calculated wavevectors could be missed, as could a weak one to a uniform strain.", "The Debye temperature is that of a Debye spectrum with the same mean frequency, and can lie far from the usual one, which rests on the sound waves.", "The dispersion's lines are in the reciprocal axes of the conventional cell, and run from Γ up to the wave that doubles the primitive cell. A point with * is interpolated, which is least sure for the lowest branches, and can make a real mode imaginary. At ζ = 0 the longitudinal modes have their shift for that direction.", "Wavevectors q are in the reciprocal axes of the conventional cell.", "The remaining notes are on the crystal's structure and ground state.", "The gap in r²SCAN is typically 20 to 30% too narrow, by our tests."], "structure": {"cell": {"a": 11.564, "b": 3.205, "c": 5.596, "beta": 118.94}, "sites": [["Sc", "2a", 0, 0, 0], ["Al", "2a", 0.2402, 0, 0.8994], ["Al", "2a", 0.4946, 0, 0.4882], ["Al", "2a", 0.7479, 0, 0.4151], ["N", "2a", 0.052, 0, 0.6956], ["N", "2a", 0.3007, 0, 0.2941], ["N", "2a", 0.5628, 0, 0.2479], ["N", "2a", 0.7946, 0, 0.7943]], "relaxed_in": "r²SCAN", "starting_structure": "an ordered model of a disordered alloy, made by putting other elements into a structure from the Materials Project or the Crystallography Open Database and relaxing it with the learned potential PET-OMat"}, "values": {"has_imaginary_modes": false, "highest_frequency_cm-1": 869, "optical_frequencies_at_gamma_cm-1": [202, 208, 219, 270, 272, 300, 482, 498, 528, 574, 575, 582, 602, 603, 633, 635, 641, 643, 682, 705, 751], "highest_longitudinal_frequency_at_gamma_cm-1": 869, "frequencies_at_zone_boundary_cm-1": {"q = (0, 0, 1/2)": [127, 129, 180, 190, 266, 285, 293, 318, 344, 349, 429, 449, 574, 576, 606, 606, 612, 622, 635, 648, 716, 723, 801, 828], "q = (1, 0, 0)": [136, 146, 176, 181, 207, 254, 303, 318, 329, 383, 466, 480, 563, 574, 586, 606, 625, 630, 641, 647, 677, 758, 767, 808], "q = (1, 0, 1/2)": [137, 142, 178, 185, 255, 287, 290, 328, 339, 348, 432, 446, 563, 574, 593, 602, 615, 624, 650, 657, 695, 742, 787, 840], "q = (1/2, 1/2, 0)": [183, 236, 271, 296, 308, 334, 370, 383, 439, 451, 480, 500, 554, 573, 591, 594, 611, 643, 649, 657, 679, 706, 732, 751], "q = (1/2, 1/2, 1/2)": [184, 194, 252, 259, 288, 301, 334, 379, 461, 484, 513, 529, 555, 572, 591, 597, 605, 623, 647, 668, 678, 697, 732, 741]}, "dispersion_cm-1": {"(ζ, 0, 0)": {"ζ = 0": [0, 0, 0, 202, 208, 219, 270, 272, 300, 496, 499, 528, 575, 582, 601, 602, 633, 635, 641, 643, 682, 697, 750, 838], "ζ = 1/4*": [39, 45, 80, 199, 209, 225, 261, 284, 308, 478, 497, 524, 575, 581, 594, 603, 633, 634, 641, 645, 682, 705, 752, 836], "ζ = 1/2*": [79, 88, 155, 191, 208, 238, 241, 318, 320, 434, 491, 509, 573, 574, 586, 604, 630, 633, 641, 647, 681, 728, 755, 829], "ζ = 3/4*": [117, 125, 181, 194, 220, 222, 267, 327, 348, 386, 476, 490, 565, 574, 586, 606, 627, 631, 641, 647, 679, 751, 759, 817], "ζ = 1": [136, 146, 176, 181, 207, 254, 303, 318, 329, 383, 466, 480, 563, 574, 586, 606, 625, 630, 641, 647, 677, 758, 767, 808]}, "(0, ζ, 0)": {"ζ = 0": [0, 0, 0, 203, 208, 219, 270, 272, 300, 482, 498, 528, 574, 581, 582, 603, 607, 633, 638, 643, 682, 705, 751, 860], "ζ = 1/4*": [134, 136, 194, 232, 239, 291, 321, 370, 389, 461, 489, 513, 556, 571, 578, 591, 630, 639, 651, 658, 678, 695, 729, 830], "ζ = 1/2*": [179, 234, 269, 283, 314, 356, 376, 383, 413, 462, 482, 498, 555, 574, 582, 601, 613, 641, 651, 655, 676, 716, 728, 749], "ζ = 3/4*": [192, 208, 238, 246, 286, 312, 355, 360, 373, 412, 440, 452, 559, 580, 604, 609, 611, 638, 642, 653, 671, 734, 773, 787], "ζ = 1": [136, 146, 176, 181, 207, 254, 303, 318, 329, 383, 466, 480, 563, 574, 586, 606, 625, 630, 641, 647, 677, 758, 767, 808]}, "(0, 0, ζ)": {"ζ = 0": [0, 0, 0, 202, 208, 219, 270, 272, 300, 488, 501, 528, 575, 578, 600, 602, 606, 635, 638, 641, 680, 705, 744, 859], "ζ = 1/8*": [38, 39, 85, 204, 209, 231, 269, 275, 299, 481, 490, 520, 575, 578, 597, 602, 607, 631, 635, 643, 689, 709, 751, 856], "ζ = 1/4*": [76, 77, 168, 205, 205, 259, 263, 294, 295, 453, 464, 497, 575, 575, 599, 603, 608, 627, 634, 647, 702, 717, 768, 849], "ζ = 3/8*": [110, 111, 191, 198, 247, 263, 289, 292, 323, 400, 441, 466, 574, 576, 604, 605, 610, 623, 634, 648, 711, 722, 789, 837], "ζ = 1/2": [127, 129, 180, 190, 266, 285, 293, 318, 344, 349, 429, 449, 574, 576, 606, 606, 612, 622, 635, 648, 716, 723, 801, 828]}}, "density_of_states": {"bin_width_cm-1": 50, "percent_of_modes": [0, 1, 2, 6, 7, 8, 8, 5, 4, 7, 2, 15, 14, 9, 6, 4, 2, 0]}, "mean_frequency_cm-1": 484, "mean_frequency_by_element_cm-1": {"Sc": 325, "Al": 409, "N": 581}, "debye_temperature_of_the_mean_frequency_K": 929, "widest_gap_cm-1": 21, "branch_groups": [{"branches": 12, "range_cm-1": [0, 529], "kinetic_energy_percent": {"Al": 59, "Sc": 21, "N": 20}}, {"branches": 12, "range_cm-1": [550, 869], "kinetic_energy_percent": {"N": 80, "Al": 16}}], "zero_point_energy_meV_per_atom": 90.1, "vibrational_free_energy_meV_per_atom": {"50 K": 90, "100 K": 90, "200 K": 86, "298 K": 76, "600 K": 17, "1000 K": -114}, "vibrational_entropy_J_per_K_mol_atoms": {"50 K": 0.2, "100 K": 1.6, "200 K": 6.4, "298 K": 11.7, "600 K": 25.3, "1000 K": 37.1}, "isochoric_heat_capacity_J_per_K_mol_atoms": {"50 K": 0.7, "100 K": 3.7, "200 K": 10.9, "298 K": 16.0, "600 K": 22.0, "1000 K": 23.8}, "isochoric_specific_heat_at_298_K_J_per_g_K": 0.704, "mean_on_site_force_constant_N_per_m": {"Sc": 360, "Al": 306, "N": 301}, "rms_displacement_along_one_axis_at_298_K_Å": {"Sc": 0.061, "Al": 0.06, "N": 0.064}, "rms_displacement_along_one_axis_at_0_K_Å": {"Sc": 0.039, "Al": 0.043, "N": 0.05}, "rms_displacement_by_axis_at_298_K_Å": {"Sc": {"a": 0.065, "b": 0.058, "c": 0.058}, "Al": {"a": 0.061, "b": 0.06, "c": 0.059}, "N": {"a": 0.065, "b": 0.064, "c": 0.063}}}, "ground_state": {"method": "r²SCAN", "program": "dft", "energy_above_hull_meV_per_atom": 157, "magnetic_order": "none"}, "notes_on_the_results": {"notes": ["The zone's boundary is listed only where a wave doubles the cell. The softest mode there has 42% of its kinetic energy on Sc, 30% on Al and 28% on N, and moves the atoms mostly along b."]}, "run_times": {"this_property": ["r²SCAN single point, 155 runs: from 6 s (8 atoms, 96 k-points) to 16 s (24 atoms, 32 k-points) on 4 vCPUs (AMD EPYC), summing to 30 min.", "r²SCAN single point, 84 runs (48 atoms, 16 k-points): 8 to 15 s each on 16 vCPUs (AMD EPYC), summing to 15 min.", "r²SCAN DFPT permittivity and Born charges with their ground state (8 atoms, 96 k-points, further k-points of its own for the field's response): 5 s on 16 vCPUs (AMD EPYC).", "phonopy, phonon spectrum and thermal properties from given force constants (8 atoms): 5 s on 4 vCPUs (AMD EPYC).", "phonopy, phonon density of states from given force constants (8 atoms): 2 s on 4 vCPUs (AMD EPYC).", "phonopy, phonon dispersion from given force constants (8 atoms): 2 s on 4 vCPUs (AMD EPYC).", "Together these used 5.9 vCPU-hours."]}}